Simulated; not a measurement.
{"material": "amorphous SiO₂/largely crystalline HfO₂ with an oxide layer of 75% Ca and 25% Mg", "family": "dipole layers between amorphous silica and largely crystalline hafnia", "design": {"dopant": "Ca", "codopant": "Mg", "share": 25}, "added_cations_1e14_per_cm2": {"Ca": 5.44, "Mg": 1.81}, "method": "Learned potentials made this structure. NEP89 quenched the two films, and PET-MAD relaxed them, and then, with every mass set to 25 u, melted the middle of the stack at 5000 K, held it at 3200 K for 4.5 ps, cooled it to 1400 K in 9 ps and then to 100 K, and relaxed it. r²SCAN at 500 eV (PAW, Γ point, dipole correction) then relaxed it for up to 12 steps, towards 0.12 eV/Å. Atoms tagged 0 stayed where the potentials put them, and those tagged 2 moved as one body. The undoped stacks' and crystalline oxides' values were calculated beforehand in the DFT code, with the same PAW files. A threshold shift is the vacuum step of a blank, which is the same stack with a layer of HfO₂, less this stack's.", "check_against_measurements": "This method missed its check: for six elements, differences between mean shifts were 0.32 V off, where 0.25 was allowed and predicting no change gives 0.44. That supports a large change's direction, and not its size. The other quantities are unchecked. No measured shift was compared for Ca.", "limits": "There is no silicon channel, gate metal or fixed charge, and the layer was put at the interface by hand. The potentials have no explicit long-range electrostatics. PET-MAD's energies favour large dipoles more than r²SCAN's do, so it probably exaggerates differences between layers. The slab's free faces can set its gap. The melt's height is fixed by an assumed volume for each oxide, which the added thickness mostly repeats.", "note": "This is one small glass. Its step scatters from glass to glass by 0.6 to 1.2 V, depending on the layer, so only the mean of many is a prediction. A state's shares are as the DFT code divides it among the atoms, and another division would give other shares.", "zero_of_the_shifts": "The blank only adds HfO₂ to HfO₂, which should shift nothing, yet its vacuum step lies 0.26 ± 0.05 V from that of the stack with no layer, for an unknown cause. So the zero of these shifts is unsure by about that much, and those from the blank were mostly more negative than the measured ones.", "threshold_shift_of_all_cells_V": {"mean": -0.756, "standard_error": 0.079, "cells": 127, "mean_from_the_stack_with_no_layer": -0.495}, "r2SCAN": {"vacuum_step_hafnia_less_silica_eV": -0.168, "slab_gap_eV": 4.402, "highest_filled_state_shares": {"Si": 0.0, "O": 0.95, "Hf": 0.04, "Ca": 0.0, "Mg": 0.0}, "lowest_empty_state_shares": {"Si": 0.18, "O": 0.7, "Hf": 0.03, "Ca": 0.07, "Mg": 0.01}, "threshold_shift_V": -1.311, "largest_force_left_eV_per_angstrom": 0.428, "dopants": {"Ca": {"effective_coordination_number": 4.8, "oxygen_bond_angstrom": 2.364, "share_of_its_oxygens_on_Si": 0.71, "share_of_its_oxygens_on_Hf": 0.5}, "Mg": {"effective_coordination_number": 5.04, "oxygen_bond_angstrom": 2.059, "share_of_its_oxygens_on_Si": 0.55, "share_of_its_oxygens_on_Hf": 0.64}}, "Si_O_Si_bridges": 39, "oxygens_on_one_Si": 18, "O_O_bonds": 0}, "structure_from_the_learned_potentials": {"cell_angstrom": [10.5, 10.5, 28.0], "elements": "Si O Si O O O O O O Si O O Si O O O Si O O O Si O O O Si O O O O O Si O Si Si Si Si Si Si O O O O O Si Si O O O Si O O Si O Si Si O O Si O Si O O O O Si O O O O O Si O O Hf O O O O O O O O Hf Hf O Hf O O Hf O O O O O O O O O Hf Hf Hf Hf Hf Hf Hf O Hf O O O O O Hf Hf Hf Hf O O O Hf O O O Hf O O O Hf O O O O O Hf Hf O O O O Hf O Hf O O Ca O Mg O Ca O Ca Mg O Ca Ca O Ca O O O", "tags": "0010100110000100011111110000010100001110001101101101011001100100011011102112212211121121212121122212121112211112112122112222112222121221121212211111111111111111", "positions_angstrom": [[4.132, 8.754, 5.794], [2.688, 8.373, 5.093], [0.906, 0.77, 17.032], [7.721, 10.191, 6.156], [7.846, 9.376, 11.974], [3.812, 10.216, 6.402], [1.936, 1.716, 5.913], [2.308, 2.05, 10.77], [2.102, 10.212, 17.436], [5.612, 3.394, 6.506], [0.353, 2.418, 8.003], [10.269, 0.332, 6.509], [8.254, 7.881, 8.33], [9.5, 2.626, 10.175], [8.756, 3.938, 7.765], [3.432, 5.638, 8.213], [9.342, 2.672, 8.596], [0.822, 0.008, 12.427], [1.682, 6.94, 12.549], [4.408, 3.216, 10.577], [4.903, 8.754, 15.134], [6.172, 5.065, 10.292], [4.169, 0.088, 10.051], [1.482, 6.31, 9.91], [0.407, 1.832, 6.464], [3.043, 1.366, 8.182], [9.001, 9.326, 8.313], [4.945, 4.82, 6.083], [0.233, 7.231, 5.414], [6.447, 8.21, 15.368], [9.237, 6.753, 5.853], [3.519, 7.967, 9.534], [8.638, 3.799, 6.138], [2.546, 6.866, 8.838], [3.883, 5.871, 6.658], [1.753, 7.31, 5.94], [0.669, 6.837, 11.274], [3.228, 3.062, 11.718], [1.567, 10.341, 9.836], [9.83, 2.774, 5.637], [2.514, 5.866, 5.762], [5.71, 3.415, 8.111], [8.14, 1.647, 12.772], [1.41, 9.575, 11.287], [7.04, 8.724, 5.937], [2.964, 9.176, 11.762], [5.709, 2.223, 12.849], [8.46, 1.379, 8.118], [5.75, 3.558, 9.746], [7.443, 4.177, 12.436], [4.424, 7.41, 6.683], [7.142, 8.168, 11.248], [5.634, 8.903, 5.132], [6.439, 5.36, 11.879], [7.052, 2.599, 12.056], [9.16, 6.843, 7.476], [8.917, 5.226, 5.425], [2.785, 0.917, 9.685], [7.82, 7.616, 9.855], [3.354, 1.25, 6.614], [6.888, 8.104, 7.458], [9.947, 5.907, 11.577], [7.098, 3.296, 5.841], [4.581, 2.198, 6.102], [8.854, 0.055, 7.268], [0.348, 8.413, 10.926], [5.54, 8.501, 11.048], [1.863, 7.658, 7.56], [6.838, 2.531, 10.426], [7.128, 6.805, 12.22], [4.117, 9.044, 10.568], [8.114, 7.74, 5.19], [9.152, 1.458, 22.853], [6.837, 1.663, 17.402], [8.329, 3.213, 17.204], [6.343, 1.455, 22.903], [9.153, 4.96, 22.851], [7.915, 8.361, 19.2], [1.413, 3.206, 21.092], [3.908, 8.456, 22.854], [5.604, 6.357, 17.747], [1.381, 1.339, 15.567], [3.263, 6.076, 13.306], [10.447, 10.204, 22.48], [6.75, 1.809, 15.451], [3.869, 3.022, 18.628], [3.903, 1.462, 22.849], [4.589, 9.086, 16.73], [7.78, 1.457, 21.38], [5.203, 8.602, 19.061], [3.944, 6.705, 20.894], [2.971, 4.805, 14.732], [9.159, 8.458, 22.854], [5.714, 3.529, 17.808], [5.102, 5.292, 12.798], [3.9, 4.96, 22.855], [6.342, 4.956, 22.904], [3.938, 3.213, 20.894], [7.051, 4.989, 17.34], [5.197, 6.706, 22.48], [6.513, 8.311, 17.538], [2.532, 4.958, 21.378], [9.549, 3.214, 18.813], [9.464, 6.76, 18.701], [3.974, 6.866, 18.806], [6.663, 3.207, 21.09], [10.45, 6.707, 22.476], [0.164, 3.204, 13.577], [8.073, 6.845, 17.111], [8.097, 4.983, 19.166], [8.192, 1.49, 19.185], [9.189, 3.205, 20.896], [1.55, 5.152, 17.409], [1.609, 3.251, 14.83], [7.78, 4.957, 21.38], [3.79, 10.141, 18.672], [9.192, 10.205, 20.896], [1.093, 4.957, 22.901], [7.117, 4.853, 15.333], [9.064, 10.033, 18.726], [1.093, 1.456, 22.907], [6.349, 8.458, 22.906], [6.666, 10.206, 21.088], [5.192, 3.207, 22.478], [2.805, 3.428, 17.036], [7.396, 10.172, 17.448], [6.668, 6.708, 21.093], [5.2, 10.205, 22.478], [1.416, 10.207, 21.092], [3.943, 10.203, 20.897], [10.397, 8.548, 18.999], [9.193, 6.708, 20.894], [5.031, 1.171, 18.14], [2.535, 8.458, 21.38], [2.529, 1.457, 21.381], [2.843, 1.426, 19.325], [3.032, 4.947, 19.182], [1.419, 6.708, 21.086], [0.253, 6.761, 17.177], [10.443, 3.205, 22.48], [10.075, 10.334, 16.981], [7.785, 8.457, 21.381], [1.1, 8.455, 22.903], [2.682, 8.435, 19.286], [7.921, 6.796, 14.612], [0.376, 4.183, 16.07], [1.384, 8.321, 17.704], [3.966, 7.643, 14.405], [5.188, 3.59, 14.571], [2.547, 4.504, 11.927], [8.755, 3.151, 14.81], [6.471, 0.674, 13.83], [0.186, 4.893, 18.917], [9.315, 0.456, 11.302], [2.677, 0.21, 13.775], [4.872, 10.115, 14.258], [0.257, 3.886, 11.483], [3.142, 2.396, 13.246], [0.4, 1.9, 18.134], [2.752, 6.776, 17.269]]}, "structure_after_r2SCAN": {"cell_angstrom": [10.5, 10.5, 28.0], "elements": "Si O Si O O O O O O Si O O Si O O O Si O O O Si O O O Si O O O O O Si O Si Si Si Si Si Si O O O O O Si Si O O O Si O O Si O Si Si O O Si O Si O O O O Si O O O O O Si O O Hf O O O O O O O O Hf Hf O Hf O O Hf O O O O O O O O O Hf Hf Hf Hf Hf Hf Hf O Hf O O O O O Hf Hf Hf Hf O O O Hf O O O Hf O O O Hf O O O O O Hf Hf O O O O Hf O Hf O O Ca O Mg O Ca O Ca Mg O Ca Ca O Ca O O O", "tags": "0010100110000100011111110000010100001110001101101101011001100100011011102112212211121121212121122212121112211112112122112222112222121221121212211111111111111111", "positions_angstrom": [[4.132, 8.754, 5.794], [2.688, 8.373, 5.093], [1.71, 0.01, 16.54], [7.721, 10.191, 6.156], [7.946, 9.354, 11.891], [3.812, 10.216, 6.402], [1.936, 1.716, 5.913], [2.398, 2.004, 10.736], [3.084, 9.653, 16.756], [5.612, 3.394, 6.506], [0.353, 2.418, 8.003], [10.269, 0.332, 6.509], [8.254, 7.881, 8.33], [9.613, 2.646, 10.15], [8.756, 3.938, 7.765], [3.432, 5.638, 8.213], [9.342, 2.672, 8.596], [1.071, 0.006, 12.499], [2.114, 6.874, 12.518], [4.579, 2.989, 10.518], [5.674, 8.331, 14.722], [6.156, 5.018, 10.255], [4.249, 0.034, 9.953], [1.512, 6.282, 9.95], [0.407, 1.832, 6.464], [3.043, 1.366, 8.182], [9.001, 9.326, 8.313], [4.945, 4.82, 6.083], [0.233, 7.231, 5.414], [7.157, 7.623, 14.842], [9.237, 6.753, 5.853], [3.559, 7.942, 9.482], [8.638, 3.799, 6.138], [2.546, 6.866, 8.838], [3.883, 5.871, 6.658], [1.753, 7.31, 5.94], [0.917, 6.806, 11.433], [3.449, 2.89, 11.669], [1.635, 10.268, 9.882], [9.83, 2.774, 5.637], [2.514, 5.866, 5.762], [5.71, 3.415, 8.111], [8.589, 1.568, 12.378], [1.599, 9.547, 11.387], [7.04, 8.724, 5.937], [3.172, 9.122, 11.722], [6.174, 1.992, 12.681], [8.46, 1.379, 8.118], [5.856, 3.498, 9.706], [7.735, 4.126, 12.131], [4.424, 7.41, 6.683], [7.239, 8.102, 11.217], [5.634, 8.903, 5.132], [6.565, 5.228, 11.825], [7.413, 2.521, 11.82], [9.16, 6.843, 7.476], [8.917, 5.226, 5.425], [2.846, 0.856, 9.668], [7.958, 7.548, 9.852], [3.354, 1.25, 6.614], [6.888, 8.104, 7.458], [10.229, 5.906, 11.972], [7.098, 3.296, 5.841], [4.581, 2.198, 6.102], [8.854, 0.055, 7.268], [0.522, 8.364, 11.109], [5.683, 8.458, 10.871], [1.863, 7.658, 7.56], [7.033, 2.505, 10.214], [7.196, 6.71, 12.11], [4.245, 8.994, 10.474], [8.114, 7.74, 5.19], [10.052, 0.884, 22.289], [7.684, 1.051, 17.005], [9.075, 2.6, 16.71], [7.243, 0.882, 22.339], [10.053, 4.386, 22.286], [8.827, 7.803, 18.641], [2.313, 2.633, 20.527], [4.808, 7.883, 22.29], [6.478, 5.828, 17.208], [1.965, 0.819, 15.173], [3.538, 5.805, 13.364], [11.347, 9.631, 21.915], [7.403, 1.153, 15.052], [4.738, 2.448, 18.107], [4.803, 0.889, 22.285], [5.558, 8.761, 16.307], [8.68, 0.884, 20.816], [6.123, 8.031, 18.537], [4.844, 6.132, 20.33], [2.896, 4.645, 14.77], [10.059, 7.885, 22.289], [6.487, 2.991, 17.159], [5.344, 4.976, 12.846], [4.8, 4.386, 22.29], [7.242, 4.382, 22.34], [4.838, 2.64, 20.33], [7.899, 4.445, 16.849], [6.097, 6.133, 21.916], [7.447, 7.776, 17.012], [3.432, 4.384, 20.814], [10.5, 2.684, 18.159], [10.354, 6.193, 18.186], [4.892, 6.353, 18.285], [7.563, 2.634, 20.526], [11.35, 6.133, 21.911], [0.592, 3.045, 13.444], [8.946, 6.269, 16.552], [9.011, 4.391, 18.602], [9.03, 0.92, 18.669], [10.089, 2.632, 20.332], [2.467, 4.646, 16.978], [2.073, 2.771, 14.601], [8.68, 4.384, 20.815], [4.69, 9.587, 18.141], [10.092, 9.632, 20.332], [1.994, 4.384, 22.337], [7.846, 4.266, 14.872], [10.05, 9.494, 18.176], [1.993, 0.882, 22.343], [7.249, 7.885, 22.341], [7.566, 9.632, 20.524], [6.092, 2.634, 21.913], [3.784, 2.846, 16.39], [8.39, 9.615, 16.879], [7.568, 6.135, 20.529], [6.1, 9.632, 21.914], [2.316, 9.634, 20.527], [4.843, 9.63, 20.333], [11.311, 7.943, 18.531], [10.093, 6.135, 20.329], [5.966, 0.666, 17.906], [3.435, 7.884, 20.816], [3.429, 0.884, 20.816], [3.641, 0.87, 18.72], [3.916, 4.378, 18.603], [2.319, 6.135, 20.522], [1.139, 6.14, 16.647], [11.343, 2.632, 21.916], [11.104, 9.345, 16.376], [8.685, 7.884, 20.817], [2.0, 7.882, 22.339], [3.575, 7.922, 18.726], [8.764, 6.187, 14.045], [1.074, 3.214, 16.28], [2.217, 7.776, 17.125], [4.445, 7.364, 14.217], [5.77, 3.008, 14.67], [2.803, 4.335, 11.947], [9.221, 2.471, 14.418], [7.08, 0.247, 13.295], [1.098, 4.388, 18.535], [9.606, 0.271, 10.98], [3.359, -0.228, 13.743], [5.555, 9.652, 13.799], [0.502, 3.823, 11.402], [3.559, 2.12, 13.118], [1.006, 0.84, 17.784], [3.654, 6.293, 16.779]]}, "run_times": ["melt and quench of 2 cells with the learned potential PET-MAD, 64 runs (160 atoms): 1,933 to 5,438 s each on 4 vCPUs (AMD EPYC, Intel Xeon).", "r²SCAN relaxation, 127 runs (160 atoms): 93 to 488 s each on 16 vCPUs (AMD EPYC, Intel Xeon).", "HSE06 single point, 4 runs (160 atoms): 426 to 916 s each on 16 vCPUs (AMD EPYC, Intel Xeon)."]}